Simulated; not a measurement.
{"formula": "Bi2Se3", "space_group": "C2/m", "property": "orbital make-up of the electronic states", "method": {"name": "r²SCAN+rVV10, with Löwdin's projections of the states", "program": "our DFT code", "known_error": "In our tests on 61 crystals, our DFT code and VASP agreed within 0.05 eV on a centre and 1 point on a share nine times in ten, but another choice of orbitals often changes a share by 10 to 60% of itself, and typically moves a centre by 0.1 eV, or by 0.3 for an early metal's d and 0.7 for a metal's p."}, "notes": ["Our DFT code projects the states on free atoms' orbitals, made orthogonal by Löwdin's method, and our own script averages over energy, so counts and shares are approximate.", "A shell's centre is the mean energy of the middle 80% of its filled states, over all its element's atoms, and its marks are the means around their 10% and 90% points. Its count includes its share of the bonds, so a formally empty shell has one too.", "Energies are from the valence-band top, and states are counted down to −17 eV. A shell may have gaps between its marks, so its centre is a mean and needn't be a level. Weight in a distant band can pull a mark far out, and the centre too.", "The shares of the highest filled and the lowest empty state are means over any states that are degenerate with them. Those within 0.3 eV can differ, since a flatter band nearby can outweigh that state.", "The rest of the states lies in shells that aren't named, such as most elements' outer s, or in no orbital, as between the atoms.", "These states are calculated without spin–orbit coupling, which would split Bi 6p and Se 4p, and could mix or swap the make-up of the band edges.", "The remaining notes are on the crystal's structure and ground state.", "The ground state's two gaps alone don't show whether spin–orbit coupling has inverted the bands.", "Without spin–orbit coupling, the gap in r²SCAN+rVV10 of a compound of Pb, Bi or Po can be far wider than the real one, as it is in PbTe and Bi₂Te₃.", "With spin–orbit coupling a gap in r²SCAN+rVV10 is usually too narrow, unless the bands are inverted, so it needn't be nearer the real one than the gap without."], "structure": {"cell": {"a": 14.923, "b": 4.044, "c": 9.558, "beta": 93.79}, "sites": [["Bi", "4i", 0.0216, 0, 0.2916], ["Bi", "4i", 0.2331, 0, 0.6989], ["Se", "4i", 0.1705, 0, 0.1391], ["Se", "4i", 0.3597, 0, 0.5049], ["Se", "4i", 0.4323, 0, 0.1439]], "relaxed_in": "r²SCAN+rVV10", "starting_structure": "a calculated one from the Materials Cloud three-dimensional crystals database, as copied in the data set Massive Atomic Diversity"}, "values": {"filled_shells": {"Bi 6s": {"electrons_per_atom": 1.9, "centre_eV": -10.53, "lower_mark_eV": -13.8, "upper_mark_eV": -4.6}, "Bi 6p": {"electrons_per_atom": 2.4, "centre_eV": null, "lower_mark_eV": null, "upper_mark_eV": -1.6}, "Se 4p": {"electrons_per_atom": 4.5, "centre_eV": -2.33, "lower_mark_eV": -5.1, "upper_mark_eV": -0.7}}, "shares_within_0.3_eV_of_the_valence_band_top_percent": {"Se 4p": 87, "Bi 6p": 5, "Bi 6s": 5, "the rest": 3}, "shares_within_0.3_eV_of_the_conduction_band_bottom_percent": {"Bi 6p": 59, "Se 4p": 23, "Bi 6s": 4, "the rest": 15}, "shares_of_the_highest_filled_state_percent": {"Se 4p": 87, "Bi 6s": 7, "Bi 6p": 3, "the rest": 3}, "shares_of_the_lowest_empty_state_percent": {"Bi 6p": 64, "Se 4p": 16, "Bi 6s": 4, "the rest": 17}}, "ground_state": {"method": "r²SCAN+rVV10", "program": "our DFT code", "energy_above_hull_meV_per_atom": 61, "magnetic_order": "none"}, "notes_on_the_results": {"notes": ["Part of Bi 6p lies far down, among the s bands, which pull its lower mark down to −10.7 eV, and can pull its centre too, which comes out at −3.81 eV, so neither is given as a value.", "The remaining notes are on the crystal's structure and ground state.", "The crystal lies 61 meV per atom above another structure of this formula, a measured one (COD 9011965) in space group R-3m."]}, "run_times": {"this_property": ["Our DFT code, r²SCAN+rVV10 single point with density of states (10 atoms, 192 k-points, 1,176-point k-mesh for the density of states): 34 s on 16 vCPUs (AMD EPYC)."]}}